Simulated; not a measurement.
{"formula": "MgMnSe2", "space_group": "P-4m2", "property": "magnetic ground state among collinear orders", "method": {"name": "r²SCAN+rVV10", "program": "dft", "known_error": "On insulators without a U in our tests, it told rightly whether a magnet has a net moment or is an antiferromagnet in 124 of 135, missed measured ordered moments by 0.4 μB on average, and gave an order to 9 of 22 that really have none. Its competing phases and elements may have used one too. Put on one zero, their energies agreed within 0.13 meV per atom in nine of ten, but about one magnetic run in fifty ended in another state."}, "notes": ["The moments are spins alone, and a site's is that within a sphere whose radius is about 0.4 of its atom's shortest bond.", "Without a U, the gap in r²SCAN+rVV10 of a compound with moments on an open d shell can be several times too narrow."], "caution": "Some of these results are doubtful; see the notes after them.", "values": {"magnetic_order": "antiferromagnetic", "kind_of_order_is_decided_in_this_method": true, "net_moment_μB_per_formula_unit": 0.0, "site_moments_μB": {"Mn": [4.26, -4.26]}, "list_of_orders": [{"order": "the ground state's order (spins opposed in all of the Mn–Mn pairs at 4.18 Å, all at 5.87 Å and none at 5.91 Å)", "energy_meV_per_magnetic_atom": -77}, {"order": "spins opposed in all of the Mn–Mn pairs at 4.18 Å, none at 5.87 Å and none at 5.91 Å", "energy_meV_per_magnetic_atom": -73}, {"order": "spins opposed in half of the Mn–Mn pairs at 4.18 Å, none at 5.87 Å and all at 5.91 Å", "energy_meV_per_magnetic_atom": -41}, {"order": "spins opposed in half of the Mn–Mn pairs at 4.18 Å, all at 5.87 Å and all at 5.91 Å", "energy_meV_per_magnetic_atom": -38}, {"order": "parallel spins", "energy_meV_per_magnetic_atom": 0}]}, "structure": {"cell": {"a": 4.152, "c": 5.878}, "sites": [["Mg", "1a", 0, 0, 0], ["Mn", "1c", 0.5, 0.5, 0.5], ["Se", "2g", 0, 0.5, 0.255]], "relaxed_in": "r²SCAN+rVV10", "starting_structure": "a calculated one, made by putting other elements into a structure from the Materials Project or the Crystallography Open Database and relaxing it with the learned potential PET-OMat"}, "ground_state": {"method": "r²SCAN+rVV10", "program": "dft", "energy_above_hull_meV_per_atom": 29}, "notes_on_the_results": {"notes": ["By their coarse meshes of k-points, the list's energies can be several meV off.", "Spins are opposed in all of the Mn–Mn pairs at 4.15 Å and in 1/3 at 5.87 Å. The spins form alternating (111) layers, 2.6 Å apart.", "This is the lowest state found from six collinear starts. The list's distances and energies, per Mn, are from rougher runs with fewer k-points, on the structure relaxed from parallel spins. With the two compared states relaxed and with the full k-points, this state lies 81 meV per Mn below parallel spins. The list leaves out further states, from −4.3 up."]}}